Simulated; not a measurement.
{"material": "amorphous Ca₀.₉Si₀.₁O₁.₁ on GaN", "family": "amorphous insulators on GaN and silicon carbide", "design": {"channel": "GaN", "host": "Ca", "guest": "Si", "share": 0.1, "nitrogen": 0}, "what": "one cell of amorphous Ca₀.₉Si₀.₁O₁.₁", "formula": "Ca48O58Si5", "method": "Quenched from the melt with the learned potential PET-MAD, which also gave the vibrations, and relaxed with its cell in r²SCAN (our DFT code). The gap with vibrations is from one snapshot, so its difference from the gap at rest is noisy. A gap is at Γ. It passes over one filled level for every 20 anions, and up to as many empty ones that are spread over fewer than ten atoms. Our DFT code is version 0.2.0, and VASP is version 6.6.1, in our patched build r10. PET-MAD gives forces in two ways, as the gradient of its energy and by a quicker direct prediction, which needn't agree with it. This cell was quenched with the gradient, and the glasses in the method's own check against measurements with the direct forces. The optical permittivity is from r²SCAN in VASP.", "check_against_measurements": {"summary": "Barriers for holes were compared with 18 photoemission values from three groups, mostly of simple oxides on GaN. A change of insulator within one group's values was 0.63 eV off, against 1.03 eV for predicting no change, but among the metal oxides alone it was hardly better than predicting no change. Barriers for electrons failed the same check (1.6 eV off, no better than no change), and oxynitrides, the interface's own dipole and the other properties are unchecked.", "properties": {"barrier for holes": {"bar": "missed, with an error in a change of 0.63 eV, where 0.5 was allowed and predicting no change gives 1.03", "least_change_taken_as_resolved": "0.65 eV"}}, "failed": {"barrier for electrons": "an error in a change of 1.63 eV, against a bar of 0.50 and 1.60 for predicting no change"}}, "known_limit": "Against 12 measured cases on GaN and SiC, ten of this method's conduction edges were within about 0.8 eV, as often high as low. MgO's was about 3 eV too low, and that of an oxide of Al and Ti 1.5 eV too high. So a change in the barrier for electrons between insulators was no better than predicting none.", "caveats": ["By our own rule, a cell is partly crystallised if its cations' strongest Bragg peak is over half a perfect crystal's. Glassy ones have 0.15 to 0.4 of it, and some lie between.", "The hybrid's gaps of these glasses can miss those of real films by about 2 eV either way. Silica's is 9.9 eV against a measured 8.9 (Afanas'ev and Stesmans, 2000), and MgO's barriers on GaN are 2.3 eV for holes and 0.1 for electrons, against a measured 1.2 and 2.8 (Supardan and colleagues, 2019)."], "quench_ps": 13.8, "partly_crystallised": false, "density_g_cm3": 2.873, "optical_permittivity_zz": 3.148, "gap_ev": {"r2scan": 3.068, "hse06": 4.03, "dielectric_dependent_pbe0": 5.338, "dielectric_dependent_pbe0_with_vibrations": 5.514}, "cations": {"Ca": {"anions_around": 5.312, "median_bond_angstrom": 2.345}, "Si": {"anions_around": 4.0, "median_bond_angstrom": 1.637}}, "largest_force_left_ev_angstrom": 0.04, "structure_from_learned_potential": {"lattice_angstrom": [[12.043, 0.0, 0.0], [0.0, 12.043, 0.0], [0.0, 0.0, 12.043]], "sites_fractional": [["O", 0.2405, 0.0069, 0.5147], ["O", 0.6846, 0.0905, 0.7946], ["O", 0.8364, 0.8192, 0.1488], ["Ca", 0.9509, 0.8756, 0.6905], ["O", 0.7785, 0.9815, 0.9819], ["Ca", 0.438, 0.416, 0.3766], ["Ca", 0.6211, 0.5814, 0.246], ["Si", 0.3158, 0.916, 0.4455], ["Ca", 0.4903, 0.4306, 0.0007], ["Ca", 0.8001, 0.1245, 0.1326], ["Ca", 0.8519, 0.6321, 0.1106], ["O", 0.3281, 0.5429, 0.5368], ["O", 0.1954, 0.1968, 0.7605], ["O", 0.4498, 0.6326, 0.3345], ["O", 0.2376, 0.8559, 0.3517], ["Ca", 0.5687, 0.2523, 0.541], ["Ca", 0.7508, 0.6497, 0.7111], ["Ca", 0.0334, 0.4941, 0.5641], ["O", 0.0194, 0.6914, 0.0429], ["Ca", 0.8969, 0.3927, 0.2293], ["O", 0.0801, 0.3352, 0.1825], ["Ca", 0.5783, 0.1343, 0.9775], ["Ca", 0.6721, 0.8956, 0.1037], ["Ca", 0.8822, 0.1615, 0.4002], ["O", 0.47, 0.6259, 0.969], ["O", 0.245, 0.9538, 0.7819], ["O", 0.3783, 0.8154, 0.5149], ["Si", 0.5823, 0.6786, 0.0224], ["Ca", 0.7711, 0.4165, 0.9511], ["Si", 0.1929, 0.8422, 0.8346], ["O", 0.5767, 0.0672, 0.6059], ["O", 0.9344, 0.0113, 0.523], ["Ca", 0.1141, 0.5213, 0.1045], ["O", 0.132, 0.8838, 0.9506], ["O", 0.9651, 0.4387, 0.3959], ["O", 0.2911, 0.3209, 0.3262], ["Ca", 0.3356, 0.2461, 0.89], ["O", 0.5565, 0.6839, 0.6811], ["Ca", 0.1206, 0.0755, 0.8903], ["O", 0.76, 0.8721, 0.6352], ["O", 0.61, 0.0614, 0.1574], ["Ca", 0.4834, 0.6285, 0.5149], ["O", 0.8471, 0.5384, 0.5871], ["O", 0.5391, 0.9281, 0.7661], ["O", 0.0658, 0.1396, 0.3562], ["Ca", 0.7233, 0.8881, 0.831], ["Ca", 0.8081, 0.3778, 0.6881], ["Ca", 0.533, 0.4888, 0.7107], ["Ca", 0.4781, 0.8128, 0.307], ["O", 0.9078, 0.466, 0.063], ["O", 0.3079, 0.4664, 0.0515], ["O", 0.5516, 0.7358, 0.1448], ["Ca", 0.345, 0.1667, 0.408], ["O", 0.4555, 0.2555, 0.0386], ["Ca", 0.4657, 0.7674, 0.8268], ["Ca", 0.938, 0.8676, 0.9854], ["O", 0.7953, 0.5581, 0.2893], ["O", 0.108, 0.4671, 0.9263], ["Ca", 0.2131, 0.6748, 0.6362], ["Ca", 0.0214, 0.3195, 0.005], ["O", 0.4696, 0.1331, 0.8009], ["O", 0.2148, 0.6472, 0.205], ["Ca", 0.5959, 0.2703, 0.1938], ["Ca", 0.9347, 0.6286, 0.3979], ["Ca", 0.7955, 0.0783, 0.6385], ["Ca", 0.0223, 0.6313, 0.8606], ["Si", 0.5643, 0.0593, 0.7413], ["O", 0.0235, 0.9344, 0.1884], ["O", 0.5809, 0.4498, 0.5189], ["O", 0.695, 0.4803, 0.7899], ["O", 0.7133, 0.2525, 0.0173], ["Ca", 0.845, 0.145, 0.8893], ["O", 0.2002, 0.1888, 0.0176], ["Ca", 0.1128, 0.3218, 0.3729], ["Ca", 0.5892, 0.0508, 0.3397], ["O", 0.4124, 0.9849, 0.3779], ["O", 0.9561, 0.0519, 0.7601], ["Ca", 0.7683, 0.427, 0.4447], ["O", 0.6241, 0.8671, 0.4016], ["O", 0.5239, 0.2236, 0.365], ["O", 0.0944, 0.6578, 0.4929], ["Ca", 0.2912, 0.3061, 0.1393], ["Ca", 0.0765, 0.9582, 0.3987], ["O", 0.6731, 0.5821, 0.0476], ["O", 0.3911, 0.4144, 0.8061], ["Ca", 0.3816, 0.594, 0.156], ["O", 0.5152, 0.4422, 0.1981], ["Ca", 0.2739, 0.5383, 0.8813], ["O", 0.9632, 0.1384, 0.0301], ["O", 0.7805, 0.2551, 0.2756], ["O", 0.6215, 0.7817, 0.946], ["O", 0.8305, 0.9956, 0.286], ["O", 0.144, 0.527, 0.7163], ["Ca", 0.0864, 0.1315, 0.1636], ["Ca", 0.2837, 0.3821, 0.629], ["Ca", 0.0733, 0.1363, 0.6153], ["Ca", 0.3269, 0.0881, 0.6764], ["O", 0.8698, 0.7597, 0.829], ["Ca", 0.8005, 0.8859, 0.4528], ["O", 0.9353, 0.8132, 0.3468], ["Ca", 0.0845, 0.3566, 0.7748], ["O", 0.2816, 0.7384, 0.8478], ["O", 0.3827, 0.2389, 0.5704], ["Si", 0.9054, 0.8909, 0.239], ["Ca", 0.1455, 0.797, 0.1274], ["Ca", 0.5695, 0.8676, 0.5847], ["O", 0.0999, 0.7851, 0.7522], ["O", 0.0972, 0.3177, 0.5801], ["Ca", 0.2459, 0.6622, 0.3854], ["O", 0.9069, 0.3214, 0.8323], ["O", 0.7757, 0.247, 0.5512]]}, "structure_after_r2scan": {"lattice_angstrom": [[12.009, 0.074, 0.227], [0.074, 11.729, -0.116], [0.227, -0.116, 12.282]], "sites_fractional": [["O", 0.2302, 0.0077, 0.5253], ["O", 0.6884, 0.0974, 0.7933], ["O", 0.8323, 0.8272, 0.1454], ["Ca", 0.9554, 0.8672, 0.6841], ["O", 0.768, 0.9883, 0.9804], ["Ca", 0.4352, 0.418, 0.3764], ["Ca", 0.6204, 0.5866, 0.2451], ["Si", 0.3154, 0.9151, 0.4623], ["Ca", 0.5045, 0.4227, 0.0094], ["Ca", 0.7992, 0.1242, 0.1318], ["Ca", 0.8543, 0.6344, 0.114], ["O", 0.3146, 0.5414, 0.5246], ["O", 0.1957, 0.1976, 0.7593], ["O", 0.4445, 0.6321, 0.337], ["O", 0.2508, 0.853, 0.3626], ["Ca", 0.5642, 0.2531, 0.5416], ["Ca", 0.7512, 0.6545, 0.7073], ["Ca", 0.0314, 0.4964, 0.5608], ["O", 0.0198, 0.6928, 0.0387], ["Ca", 0.8972, 0.3934, 0.2296], ["O", 0.0818, 0.3329, 0.18], ["Ca", 0.583, 0.1302, 0.9777], ["Ca", 0.6658, 0.8952, 0.101], ["Ca", 0.8864, 0.162, 0.3988], ["O", 0.4731, 0.6188, 0.9675], ["O", 0.2665, 0.9508, 0.7936], ["O", 0.371, 0.8158, 0.5365], ["Si", 0.5803, 0.6785, 0.02], ["Ca", 0.7773, 0.4216, 0.9504], ["Si", 0.1982, 0.8442, 0.841], ["O", 0.5871, 0.0673, 0.6076], ["O", 0.9353, 0.0082, 0.5185], ["Ca", 0.1153, 0.5197, 0.1004], ["O", 0.1284, 0.8924, 0.951], ["O", 0.9641, 0.4364, 0.3942], ["O", 0.2932, 0.3205, 0.3207], ["Ca", 0.3343, 0.2527, 0.889], ["O", 0.5505, 0.6846, 0.6815], ["Ca", 0.1215, 0.0778, 0.887], ["O", 0.7625, 0.8601, 0.6348], ["O", 0.6085, 0.0631, 0.1646], ["Ca", 0.4744, 0.6284, 0.5171], ["O", 0.8429, 0.5378, 0.5833], ["O", 0.5443, 0.9325, 0.7688], ["O", 0.0706, 0.1345, 0.3479], ["Ca", 0.7246, 0.8898, 0.8304], ["Ca", 0.813, 0.3757, 0.6879], ["Ca", 0.5378, 0.4905, 0.7139], ["Ca", 0.4718, 0.8148, 0.3097], ["O", 0.9119, 0.4634, 0.0644], ["O", 0.3129, 0.4611, 0.0508], ["O", 0.5415, 0.7373, 0.1413], ["Ca", 0.3445, 0.1666, 0.4078], ["O", 0.4531, 0.2486, 0.0357], ["Ca", 0.4618, 0.7743, 0.8295], ["Ca", 0.9358, 0.8738, 0.9826], ["O", 0.7935, 0.5592, 0.289], ["O", 0.1169, 0.4629, 0.9235], ["Ca", 0.2092, 0.6799, 0.6294], ["Ca", 0.0272, 0.316, 0.0035], ["O", 0.4723, 0.1449, 0.7952], ["O", 0.2104, 0.6487, 0.2023], ["Ca", 0.5967, 0.2673, 0.1988], ["Ca", 0.9264, 0.6263, 0.4021], ["Ca", 0.7993, 0.0778, 0.6366], ["Ca", 0.0294, 0.6324, 0.8577], ["Si", 0.5697, 0.0654, 0.7407], ["O", 0.0227, 0.9334, 0.1874], ["O", 0.574, 0.4516, 0.5207], ["O", 0.6978, 0.4807, 0.7919], ["O", 0.7093, 0.2587, 0.0214], ["Ca", 0.8454, 0.1463, 0.8878], ["O", 0.1995, 0.187, 0.0141], ["Ca", 0.1139, 0.3198, 0.3675], ["Ca", 0.5988, 0.0487, 0.3458], ["O", 0.4177, 0.9848, 0.4012], ["O", 0.9539, 0.048, 0.756], ["Ca", 0.7625, 0.4231, 0.4465], ["O", 0.6231, 0.8565, 0.4045], ["O", 0.5253, 0.2246, 0.3682], ["O", 0.084, 0.6709, 0.4954], ["Ca", 0.2919, 0.2999, 0.1374], ["Ca", 0.0778, 0.9504, 0.394], ["O", 0.6767, 0.5857, 0.0477], ["O", 0.3853, 0.4152, 0.7903], ["Ca", 0.3815, 0.5922, 0.1573], ["O", 0.5167, 0.4432, 0.1966], ["Ca", 0.2845, 0.5387, 0.8888], ["O", 0.9627, 0.1314, 0.0252], ["O", 0.7808, 0.2552, 0.2778], ["O", 0.617, 0.7843, 0.9447], ["O", 0.8274, 0.9989, 0.2912], ["O", 0.1303, 0.534, 0.7113], ["Ca", 0.086, 0.1268, 0.1579], ["Ca", 0.2812, 0.3841, 0.6281], ["Ca", 0.0787, 0.1301, 0.6131], ["Ca", 0.3318, 0.0872, 0.6776], ["O", 0.8733, 0.7602, 0.8268], ["Ca", 0.7994, 0.8811, 0.4539], ["O", 0.931, 0.8075, 0.338], ["Ca", 0.084, 0.3593, 0.7711], ["O", 0.2784, 0.7347, 0.8664], ["O", 0.3794, 0.2363, 0.5667], ["Si", 0.9025, 0.8914, 0.238], ["Ca", 0.1456, 0.7968, 0.1144], ["Ca", 0.5684, 0.8645, 0.5886], ["O", 0.1093, 0.7936, 0.755], ["O", 0.0941, 0.3155, 0.5773], ["Ca", 0.2372, 0.6573, 0.3811], ["O", 0.9089, 0.3234, 0.8333], ["O", 0.775, 0.2482, 0.5494]]}, "run_times": ["r²SCAN and HSE06 on the channel's crystal in our DFT code (4 atoms): 11 s on 16 vCPUs (Intel Xeon).", "melt and quench of the insulator on the channel with PET-MAD, 10 runs (295 atoms): 713 to 2,824 s each on 16 vCPUs (AMD EPYC, Intel Xeon).", "r²SCAN relaxation of the stack in our DFT code, 10 runs (385 atoms): 631 to 1,367 s each on 16 vCPUs (AMD EPYC, Intel Xeon).", "melt, quench and vibrations of the glass with PET-MAD, on its energy's gradient, 6 runs (111 atoms): 3,617 to 3,742 s each on 4 vCPUs (AMD EPYC).", "r²SCAN relaxation of the glass in our DFT code, 6 runs (111 atoms): 150 to 473 s each on 16 vCPUs (AMD EPYC).", "levels of the glass in our DFT code, once with HSE06 and twice with dielectric-dependent PBE0, 6 runs (111 atoms): 240 to 709 s each on 16 vCPUs (AMD EPYC, Intel Xeon)."]}